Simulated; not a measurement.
{"formula": "Hg3OCl2", "space_group": "P-1", "property": "spin–orbit splittings at the band edges", "method": {"name": "r²SCAN with spin–orbit coupling", "program": "dft", "known_error": "In our tests on 11 semiconductors with no atom heavier than tellurium, r²SCAN's split-off energies were typically 5% under the measured ones (in Carrier and Wei, arXiv:cond-mat/0403409), while its gaps are usually too narrow, and its spin splittings have had only one test against measurement (Sakano et al., arXiv:1205.3005)."}, "notes": ["The bands, and so the gap, were made self-consistent with spin–orbit coupling, with no atom moved.", "The crystal has an inversion, which with time reversal keeps every level twofold, so no band's spins are split.", "Coordinates of k are in the reciprocal axes of the conventional cell.", "The remaining notes are on the crystal's structure and ground state.", "The gap in r²SCAN+rVV10 is typically 20 to 30% too narrow, by our tests."], "structure": {"cell": {"a": 5.92, "b": 6.539, "c": 8.798, "alpha": 73, "beta": 86.92, "gamma": 69.63}, "sites": [["Hg", "2i", 0.2141, 0.1089, 0.1342], ["Hg", "2i", 0.2449, 0.7172, 0.8746], ["Hg", "2i", 0.2649, 0.536, 0.3216], ["O", "2i", 0.3755, 0.3966, 0.1449], ["Cl", "2i", 0.1369, 0.7191, 0.5137], ["Cl", "2i", 0.3723, 0.1842, 0.8013]], "relaxed_in": "r²SCAN+rVV10", "starting_structure": "a calculated one from the Alexandria database"}, "values": {"r²SCAN_gap_without_the_coupling_eV": 2.3, "r²SCAN_gap_with_the_coupling_eV": 2.32, "valence_top_at": "near k = (0.17, 0.08, 0)", "conduction_bottom_at": "near k = (0.46, 0.14, −0.36)", "valence_spin_splitting_meV": 0, "valence_spin_splitting_coefficient_α_eV_Å": 0, "conduction_spin_splitting_meV": 0, "conduction_spin_splitting_coefficient_α_eV_Å": 0}, "ground_state": {"method": "r²SCAN+rVV10", "program": "dft", "energy_above_hull_meV_per_atom": 65, "magnetic_order": "none"}, "notes_on_the_results": {"notes": ["Without the coupling, neither edge is a threefold level that lies clear of the other bands, so no split-off energy is given."]}, "run_times": {"this_property": ["r²SCAN single point (12 atoms, 40 k-points): 21 s on 4 vCPUs (Intel Xeon).", "r²SCAN single point (12 atoms, 140 k-points): 19 s on 16 vCPUs (Intel Xeon).", "r²SCAN single point with band energies, 3 runs (12 atoms, 40 k-points): from 9 s (bands at 45 k-points) to 17 s (bands at 145 k-points) on 16 vCPUs (Intel Xeon), summing to 38 s.", "r²SCAN single point with band energies (12 atoms, 40 k-points, bands at 15 k-points): 20 s on 4 vCPUs (Intel Xeon).", "r²SCAN+SOC single point with band energies (12 atoms, 40 k-points, with a search for the band edges over many further k-points): 27 s on 16 vCPUs (Intel Xeon).", "Together these used 25 vCPU-minutes."]}}